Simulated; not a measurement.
{"material": "amorphous Si₈Ge₆Se₇₂S₁₄", "family": "selector and phase-change alloys", "design": {"base": "Se", "second": "Ge", "second_percent": 6, "third": "S", "third_percent": 14, "fourth": "Si", "fourth_percent": 8}, "nominal_atomic_percent": {"Ge": 6.0, "S": 14.0, "Se": 72.0, "Si": 8.0}, "method": "One cell of this glass, which learned potentials quenched from the melt and DFT then relaxed. One cell's values scatter about the glass's. The melts were cooled under a load, which was chosen to bring six trial glasses near their measured densities. So fast a quench leaves more disorder than a real glass has, and the composition may really crystallise or unmix. VASP then calculated the cells in r²SCAN+rVV10 at one k-point, without spin. A cell counts as relaxed if no force is over 0.15 eV/Å. A learned potential proposes how the ions follow a strain or a field, and directions in which it slides are pinned. That can leave one cell's modulus a fifth too high. The moduli are Voigt's averages, an upper bound. Neighbours are counted within 0.4 Å of the sum of their covalent radii but not across four-membered rings, and their means are over the atoms. The mean bond length averages each kind of bond's median. The formation energy is from the elements' crystals and molecules, whose runs had their own cutoff and k-meshes, with no correction. The electrons' responses are plain r²SCAN's. The spectrum is of independent electrons on a finer mesh, with the empty bands raised by HSE06's shift. Tauc's line is fitted where α is 100,000 to 400,000 per cm. The index is at 1550 nm, from that spectrum alone. The index leaves out the defects' absorption, below the Tauc gap or under 0.25 eV in r²SCAN. A nearly gapless cell's index can be a fifth from the others'.", "check_against_measurements": {"summary": "Against measurements on chalcogenide films and glasses, this method's mean error, and its root-mean-square error in a change, were: density 3% low and 4% (32 cases, and 1 with no value); Young's modulus 14% low and 20% (32 cases); index 7% high and 11% (18 cases); dielectric constant κ 4% high and 24% (8 cases, and 2 with no value); Tauc gap 22% low and 29% (27 cases). Over amorphous materials of all sorts, they were 1% high and 2% for 50 bond lengths, and 1% high and 13% for 53 coordination numbers. Between like materials the Tauc gap did no better than predicting no change. There were too few cases to judge dielectric constant κ. No formation energy or thermal conductivity was compared.", "properties": {"density": {"bar": "met", "least_change_taken_as_resolved": "10%"}, "Young's modulus": {"bar": "missed, with an error in a change of 20%, against a bar of 13% and 44% for predicting no change", "least_change_taken_as_resolved": "22%"}, "refractive index": {"bar": "missed, with an error in a change of 11%, against a bar of 3.5% and 22% for predicting no change", "least_change_taken_as_resolved": "13%"}, "mean bond length": {"bar": "missed, with an error in a change of 2.7% among films, against a bar of 2% and 22% for predicting no change", "least_change_taken_as_resolved": "4%"}, "mean coordination number": {"bar": "missed, with an error in a change of 13% (15% among films), against a bar of 10% and 69% for predicting no change", "least_change_taken_as_resolved": "17%"}}, "failed": {"Tauc gap, between like materials": "an error in a change of 29%, against a bar of 9% and 24% for predicting no change"}}, "atoms_in_the_cell": {"Ge": 6, "S": 14, "Se": 72, "Si": 8}, "density_g_per_cm3": 3.704, "youngs_modulus_gpa": 10.606, "mean_coordination": 2.28, "mean_bond_length_angstrom": 2.306, "formation_energy_ev_per_atom": -0.111, "bulk_modulus_gpa": 10.059, "shear_modulus_gpa": 4.004, "failures": [], "structure_from_the_learned_potential": {"cubic_cell_side_angstrom": 14.409, "positions_angstrom": {"Ge": [[5.837, 10.175, 10.018], [2.582, 13.215, 13.069], [12.611, 10.693, 1.385], [1.648, 11.408, 1.769], [11.643, 13.11, 7.198], [2.673, 11.526, 9.726]], "S": [[9.571, 12.199, 11.748], [6.231, 1.191, 9.538], [13.404, 10.575, 8.912], [12.961, 8.727, 2.368], [6.262, 10.757, 12.155], [1.504, 9.534, 0.549], [4.382, 3.974, 10.53], [11.975, 1.012, 3.746], [11.438, 5.839, 13.171], [8.193, 6.447, 4.271], [9.335, 9.166, 12.849], [9.732, 3.315, 5.207], [11.407, 5.197, 11.266], [0.655, 14.36, 12.816]], "Se": [[1.693, 3.492, 12.968], [10.047, 6.794, 3.175], [1.25, 2.928, 3.61], [5.189, 8.893, 0.728], [4.688, 8.118, 9.803], [0.537, 6.188, 0.601], [3.426, 6.247, 6.617], [5.103, 3.136, 6.396], [14.188, 7.174, 13.007], [1.371, 13.246, 8.775], [11.455, 1.007, 7.681], [2.414, 10.737, 3.919], [7.299, 0.501, 6.289], [9.837, 12.095, 5.976], [12.381, 0.385, 11.231], [11.496, 1.037, 0.3], [13.525, 12.612, 5.838], [4.254, 2.257, 2.118], [6.042, 5.389, 1.379], [9.443, 5.287, 14.134], [12.278, 2.172, 12.75], [7.785, 1.944, 2.854], [12.558, 10.633, 13.408], [4.827, 7.189, 2.279], [8.184, 0.587, 12.505], [2.551, 11.087, 12.036], [6.785, 11.89, 2.466], [3.746, 12.632, 4.405], [3.287, 12.871, 0.888], [8.107, 9.878, 9.387], [10.086, 6.491, 10.033], [5.123, 5.431, 12.073], [13.881, 7.154, 6.885], [12.232, 4.121, 2.463], [1.61, 7.575, 3.724], [4.326, 4.021, 0.565], [3.96, 0.474, 12.142], [13.248, 3.555, 6.047], [14.309, 6.177, 4.875], [7.109, 2.635, 12.433], [10.499, 0.7, 9.816], [0.595, 1.591, 1.753], [8.285, 3.769, 10.786], [13.975, 12.523, 1.96], [7.176, 9.759, 1.602], [1.974, 9.374, 8.955], [1.715, 1.655, 5.563], [5.857, 11.683, 4.615], [6.127, 1.029, 1.439], [1.544, 2.133, 9.766], [8.519, 0.253, 4.233], [10.457, 10.99, 2.342], [11.895, 12.148, 9.369], [6.568, 8.111, 6.965], [8.092, 12.851, 7.29], [1.198, 5.828, 9.952], [4.827, 11.916, 8.8], [10.242, 5.282, 6.228], [6.453, 6.786, 10.765], [11.476, 8.233, 9.197], [7.816, 2.464, 8.736], [9.643, 12.346, 0.611], [1.711, 7.33, 11.71], [11.753, 4.319, 7.74], [1.719, 10.175, 6.728], [3.992, 1.172, 5.592], [4.415, 8.221, 5.963], [7.071, 13.904, 10.61], [9.32, 7.254, 0.983], [7.98, 8.508, 5.189], [4.25, 4.761, 4.956], [11.609, 8.048, 6.879]], "Si": [[12.754, 1.953, 1.964], [2.275, 4.025, 10.816], [0.231, 11.674, 7.559], [11.679, 3.033, 4.394], [1.895, 1.458, 11.948], [8.282, 10.491, 11.563], [10.341, 10.998, 13.333], [0.521, 8.112, 1.813]]}}, "structure_relaxed_by_dft": {"cubic_cell_side_angstrom": 14.497, "positions_angstrom": {"Ge": [[5.813, 10.353, 10.05], [2.676, 13.27, 13.122], [12.641, 10.872, 1.523], [1.626, 11.473, 1.711], [11.616, 13.162, 7.404], [2.658, 11.613, 9.721]], "S": [[9.62, 12.249, 11.923], [6.399, 1.348, 9.685], [13.415, 10.644, 8.96], [13.182, 9.082, 2.747], [6.223, 10.957, 12.185], [1.424, 9.577, 0.518], [4.584, 4.106, 10.687], [12.085, 0.946, 3.71], [11.494, 5.944, 13.154], [8.316, 6.421, 4.273], [9.204, 9.21, 12.911], [9.811, 3.227, 5.206], [11.443, 5.284, 11.262], [0.809, 0.015, 12.872]], "Se": [[1.815, 3.522, 13.024], [10.151, 6.774, 3.158], [1.284, 2.977, 3.572], [5.109, 8.868, 0.911], [4.731, 8.252, 9.842], [0.084, 6.4, 0.46], [3.463, 6.23, 6.47], [5.166, 3.082, 6.3], [14.234, 7.467, 12.878], [1.322, 13.319, 8.779], [11.22, 0.959, 7.839], [2.268, 10.784, 3.889], [7.432, 0.487, 6.337], [9.848, 12.074, 6.197], [12.639, 0.554, 11.299], [11.605, 1.108, 0.251], [13.47, 12.721, 5.948], [4.298, 2.265, 2.071], [6.188, 5.37, 1.427], [9.504, 5.436, 14.175], [12.435, 2.295, 12.842], [7.854, 1.763, 2.778], [12.443, 10.397, 13.691], [5.038, 7.132, 2.475], [8.16, 0.541, 12.735], [2.544, 11.166, 12.048], [6.718, 11.93, 2.562], [3.651, 12.589, 4.51], [3.364, 12.818, 0.846], [8.095, 10.054, 9.436], [10.074, 6.507, 9.978], [5.25, 5.626, 12.207], [13.942, 7.15, 6.882], [12.336, 4.102, 2.533], [1.58, 7.367, 3.578], [4.445, 4.051, 0.553], [4.15, 0.411, 12.281], [13.307, 3.417, 6.124], [14.374, 6.128, 4.885], [7.133, 2.622, 12.621], [10.581, 0.581, 10.062], [0.629, 1.667, 1.698], [8.528, 3.743, 11.148], [14.108, 12.722, 1.728], [7.126, 9.848, 1.573], [1.989, 9.437, 8.971], [1.766, 1.598, 5.435], [5.754, 11.63, 4.684], [6.094, 0.9, 1.449], [1.893, 2.136, 9.827], [8.517, 0.097, 4.224], [10.543, 11.313, 2.538], [12.064, 12.298, 9.58], [6.605, 8.13, 6.937], [7.939, 12.84, 7.289], [1.355, 5.861, 10.029], [4.795, 12.06, 8.791], [10.297, 5.179, 6.255], [6.529, 7.034, 10.902], [11.352, 8.314, 9.124], [7.86, 2.794, 8.948], [9.64, 12.404, 0.66], [1.791, 7.385, 11.788], [11.83, 4.242, 7.781], [1.616, 10.195, 6.754], [4.057, 1.162, 5.416], [4.438, 8.237, 5.911], [7.434, 14.135, 10.534], [9.398, 7.366, 0.986], [8.044, 8.494, 5.184], [4.444, 4.768, 4.852], [11.662, 8.034, 6.845]], "Si": [[12.856, 1.946, 1.969], [2.467, 4.077, 10.901], [0.152, 11.727, 7.605], [11.774, 2.944, 4.425], [2.119, 1.477, 12.029], [8.246, 10.621, 11.635], [10.267, 10.969, 13.512], [0.409, 8.221, 1.822]]}}, "run_times": ["melt and quench on a learned NEP in LAMMPS, and an anneal on PET-MAD-S 1.6, 6 runs (100 atoms): 638 to 738 s each on 4 vCPUs (Intel Xeon).", "r²SCAN+rVV10 relaxation in VASP, 6 runs (100 atoms): 639 to 1,263 s each on 16 vCPUs (AMD EPYC, Intel Xeon).", "r²SCAN response to a field in VASP, 4 runs (100 atoms): 1,166 to 2,573 s each on 16 vCPUs (AMD EPYC).", "r²SCAN+rVV10 force constants in VASP, 4 runs (100 atoms): 471 to 619 s each on 16 vCPUs (AMD EPYC).", "r²SCAN+rVV10 elastic constants in VASP, 5 runs (100 atoms): 686 to 1,651 s each on 16 vCPUs (AMD EPYC, Intel Xeon).", "HSE06 levels in VASP, 4 runs (100 atoms): 117 to 239 s each on 16 vCPUs (AMD EPYC).", "r²SCAN optical spectrum in VASP, 4 runs (100 atoms): 462 to 776 s each on 16 vCPUs (AMD EPYC, Intel Xeon).", "r²SCAN+rVV10 elastic constants in VASP, with no result: 707 s on 16 vCPUs (AMD EPYC)."]}